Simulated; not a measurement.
{"formula": "BaCo2N2", "space_group": "I4/mcm", "property": "magnetic moments under pressure", "method": {"name": "r²SCAN, from cells of slightly less and more volume with the shape and atoms relaxed, at 0 K", "program": "dft", "known_error": "In our tests of r²SCAN on three strongly magnetic metals, the net moment's fall with pressure was within 12% of the measured one in two of them, but three times too small in YFe₂, and in 29 crystals whose d ln m/d ln V was 1 or more, another meta-GGA found no magnetic order in half, and typically differed by a factor of two in the rest."}, "notes": ["The remaining notes are on the crystal's structure and ground state.", "r²SCAN puts the magnetic metals Cr, Fe and Co too low in energy beside many of their compounds, so this crystal's energy above the hull may be too high."], "caution": "The crystal's structure or ground state is in some doubt; see the notes after the results.", "values": {"log_moment_slope_with_log_volume": 10.2, "hydrostatic_bulk_modulus_GPa": 75.7}, "structure": {"cell": {"a": 6.039, "c": 9.005}, "sites": [["Ba", "4a", 0, 0, 0.25], ["Co", "8h", 0.132, 0.632, 0], ["N", "8h", 0.3361, 0.8361, 0]], "relaxed_in": "r²SCAN", "starting_structure": "a calculated one from the Materials Project"}, "ground_state": {"method": "r²SCAN", "program": "dft", "energy_above_hull_meV_per_atom": 36, "magnetic_order": "antiferromagnetic", "kind_of_order_is_decided_in_this_method": false}, "notes_on_the_results": {"notes": ["With 2% less and more volume (steps of 0.02 in ln V), and the shape and atoms relaxed, in the same magnetic order, the pressure changes by +1.58 and −1.45 GPa, which is a bulk modulus of 75.7 GPa. Each 1% of volume changes a by 0.16% and c by 0.69%.", "The integral of the spin density's size, which is 0.27 μB per atom, changes by −21.87% when squeezed and by +18.77% when stretched, so d ln m/d ln V is 10.16.", "The remaining notes are on the crystal's structure and ground state.", "The magnetic order is undecided, since the lowest states are too close to rank with confidence. DFT often gives a metal weak moments that the real one lacks, so this one's may not be real.", "In its magnetic order, a distortion strains the crystal by up to 0.6% and shifts atoms by up to 0.04 Å, which is averaged out in the structure that is given.", "Without a U, r²SCAN may turn an insulating nitride with moments into a metal: in our tests HSE06 opened a gap of over 0.3 eV in 12 of 40 such metals."]}, "run_times": {"this_property": ["r²SCAN relaxation in a fixed cell, 10 runs (10 atoms, 8×8×8 k-mesh, spin-polarised): from 30 s (3 steps) to 71 s (5 steps) on 16 vCPUs (AMD EPYC), summing to 7.3 min."]}}